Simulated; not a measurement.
{"formula": "Mg16HfAl12", "space_group": "R3m", "property": "electric field gradients and quadrupole couplings", "method": {"name": "r²SCAN", "program": "dft", "known_error": "In our tests on 74 crystals, 83 quadrupole couplings of various elements lay typically 10% from the measured ones, and within 25% four times in five, though small ones can be far off."}, "notes": ["The gradients are for atoms at rest. Vzz is the tensor's principal value of largest size. A coupling is the size of eQVzz/h, for the isotope's tabulated quadrupole moment Q (Stone, IAEA, INDC(NDS)-0833, 2021). A site's number counts its element's sites in the structure's order.", "Spin–orbit coupling is left out, which can move the gradients at and beside Hf. In our tests it moved some heavy elements' by next to nothing, and Bi's in Bi₂Se₃ by over half."], "caution": "Some of these results are doubtful; see the notes after them.", "values": {"sites": {"Mg1": {"Vzz_1e21_V_per_m2": -0.67, "asymmetry": 0.0, "isotope": "25Mg", "quadrupole_coupling_size_MHz": 3.24, "highest_NQR_line_MHz": 0.971}, "Mg2": {"Vzz_1e21_V_per_m2": -1.28, "asymmetry": 0.39, "isotope": "25Mg", "quadrupole_coupling_size_MHz": 6.17, "highest_NQR_line_MHz": 1.8}, "Mg3": {"Vzz_1e21_V_per_m2": -0.33, "asymmetry": 0.09, "isotope": "25Mg", "quadrupole_coupling_size_MHz": 1.58, "highest_NQR_line_MHz": 0.474}, "Mg4": {"Vzz_1e21_V_per_m2": -0.36, "asymmetry": 0.23, "isotope": "25Mg", "quadrupole_coupling_size_MHz": 1.72, "highest_NQR_line_MHz": 0.512}, "Mg5": {"Vzz_1e21_V_per_m2": 0.51, "asymmetry": 0.28, "isotope": "25Mg", "quadrupole_coupling_size_MHz": 2.44, "highest_NQR_line_MHz": 0.722}, "Hf": {"Vzz_1e21_V_per_m2": -1.31, "asymmetry": 0.0, "isotope": "177Hf", "quadrupole_coupling_size_MHz": 107, "highest_NQR_line_MHz": 22.8}, "Al1": {"Vzz_1e21_V_per_m2": 0.5, "asymmetry": 0.88, "Vzz_axis": "towards a neighbouring Al", "isotope": "27Al", "quadrupole_coupling_size_MHz": 1.78, "highest_NQR_line_MHz": 0.479}, "Al2": {"Vzz_1e21_V_per_m2": -0.92, "asymmetry": 0.52, "Vzz_axis": "at 17° to its shortest bond (to Al)", "isotope": "27Al", "quadrupole_coupling_size_MHz": 3.25, "highest_NQR_line_MHz": 0.93}, "Al3": {"Vzz_1e21_V_per_m2": -0.72, "asymmetry": 0.2, "Vzz_axis": "at 61° to its shortest bond (to Al)", "isotope": "27Al", "quadrupole_coupling_size_MHz": 2.54, "highest_NQR_line_MHz": 0.756}}}, "structure": {"cell": {"a": 14.928, "c": 8.777}, "sites": [["Mg", "3a", 0, 0, 0], ["Mg", "9b", 0.1085, 0.8915, 0.4929], ["Mg", "9b", 0.1132, 0.8868, 0.8796], ["Mg", "9b", 0.1989, 0.8011, 0.1141], ["Mg", "18c", 0.0326, 0.3604, 0.3587], ["Hf", "3a", 0, 0, 0.3667], ["Al", "9b", 0.2122, 0.7878, 0.5946], ["Al", "9b", 0.2729, 0.7271, 0.3482], ["Al", "18c", 0.0013, 0.1794, 0.1852]], "relaxed_in": "r²SCAN", "starting_structure": "a calculated one from the Materials Project"}, "ground_state": {"method": "r²SCAN", "program": "dft", "energy_above_hull_meV_per_atom": 39, "magnetic_order": "none"}, "notes_on_the_results": {"notes": ["By Löwdin's projections, Al1's p orbital along the axis of Vzz holds 0.90 electrons, and the two across it 1.09 each on average; Al2's p orbital along the axis of Vzz holds 0.99 electrons, and the two across it 1.02 each on average; Al3's p orbital along the axis of Vzz holds 1.06 electrons, and the two across it 0.98 each on average. These counts move charge from anions to cations, so they compare only between sites with like neighbours, and to about 0.03 electron. In our tests an imbalance of under 0.2 electron followed the gradient poorly.", "At Mg1, Mg2, Mg3, Mg4, Mg5 and Hf, a coarser mesh of k-points may change the gradient by up to a quarter, or by 0.04 × 10²¹ V/m² where it is small.", "Where the asymmetry is near 1, Vzz's sign and axis say little."]}, "run_times": {"this_property": ["r²SCAN single point with electric field gradients, 2 runs (29 atoms): 9 s (5×5×5 k-mesh) and 52 s (6×6×6 k-mesh) on 16 vCPUs.", "r²SCAN single point (29 atoms, 6×6×6 k-mesh): 51 s on 16 vCPUs (Intel Xeon).", "Together these used 30 vCPU-minutes."]}}